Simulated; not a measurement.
{"series": "Core levels of the products of the adsorption of the β-diketones on α-cristobalite SiO₂(101) with 2.4 OSiMe₃ and 2.4 OH per nm²", "what_changes": "the end groups", "about": "These values are gathered from the members' own records, and the series may have further members that aren't given here. A pair of members is compared in the methods that have both. The methods disagree on it if two put it in opposite orders, each by more than any stated margin, and it's otherwise too close to tell if one is within that margin. Signs are counted likewise. A percentage is null where the mean size is within the margin. Agreement between methods doesn't show that they're right.", "quantities": [{"quantity": "O 1s binding energy from the clean face's vacuum level, in eV", "methods_and_checks": ["Plane-wave PAW DFT in VASP 6.6.1, as the difference of total energies with and without a core hole, corrected on a surface for the hole's periodic images. Each functional takes the same structure, which r²SCAN+rVV10 in our DFT code relaxed, mostly from a learned potential's proposal. Each element's binding energies are tied to one measured line, so the functionals' agreement on their size shows little, and it's their changes between members that test them. The runs have a frozen core, and on our test molecules r²SCAN's 2p shifts of Al, Si, P and S were on average 6 to 7% larger than all-electron PySCF's, by up to 0.6 eV, and some metals' were off by as large a share or more. A small shift whose initial- and final-state parts nearly cancel can be off by a larger one. A member with unlike atoms of an element gives the sort that its note names. Unless the quantity names an element, that atom can be of another element from one member to the next, as the one that binds comes first. Outside metals each face has its own zero, its vacuum level, so a change of binding energy between faces includes that of their potentials, and spectra wouldn't show it as it stands. Members can differ in their site and coverage, and their own records have the known errors."], "members": [{"member": "Hacac", "note": "1s of O in C5H8O2, bonded to C, and to Si of the surface; its sort is unchecked against measurements", "r²SCAN": 536.6, "HSE06": 536.57, "PBEsol": 536.68}, {"member": "Htfac", "note": "1s of O in C5H5F3O2, bonded to C, and to Si of the surface; its sort is unchecked against measurements", "r²SCAN": 537.02, "HSE06": 537.01, "PBEsol": 537.06}, {"member": "Hhfac", "note": "1s of O in C5H2F6O2, bonded to C, and to Si of the surface; its sort is unchecked against measurements", "r²SCAN": 537.37, "HSE06": 537.34, "PBEsol": 537.39}], "agreement": {"margin": 0.1, "all methods": {"on_each_member's_sign": {"agree": 3, "disagree": 0}, "on_each_pair's_order": {"agree": 3, "disagree": 0}}, "HSE06 against r²SCAN": {"on_each_member's_sign": {"agree": 3, "disagree": 0}, "on_each_pair's_order": {"agree": 3, "disagree": 0}, "mean_difference": -0.0233, "mean_absolute_difference_as_percent_of_the_mean_size": 0.0, "mean_absolute_difference_in_changes_between_members_as_percent_of_their_mean_size": 2.6}, "PBEsol against r²SCAN": {"on_each_member's_sign": {"agree": 3, "disagree": 0}, "on_each_pair's_order": {"agree": 3, "disagree": 0}, "mean_difference": 0.0467, "mean_absolute_difference_as_percent_of_the_mean_size": 0.0, "mean_absolute_difference_in_changes_between_members_as_percent_of_their_mean_size": 7.8}}}, {"quantity": "shift of the named atom's line from the free molecule's, in eV", "methods_and_checks": ["Plane-wave PAW DFT in VASP 6.6.1, as the difference of total energies with and without a core hole, corrected on a surface for the hole's periodic images. Each functional takes the same structure, which r²SCAN+rVV10 in our DFT code relaxed, mostly from a learned potential's proposal. Each element's binding energies are tied to one measured line, so the functionals' agreement on their size shows little, and it's their changes between members that test them. The runs have a frozen core, and on our test molecules r²SCAN's 2p shifts of Al, Si, P and S were on average 6 to 7% larger than all-electron PySCF's, by up to 0.6 eV, and some metals' were off by as large a share or more. A small shift whose initial- and final-state parts nearly cancel can be off by a larger one. A member with unlike atoms of an element gives the sort that its note names. Unless the quantity names an element, that atom can be of another element from one member to the next, as the one that binds comes first. Outside metals each face has its own zero, its vacuum level, so a change of binding energy between faces includes that of their potentials, and spectra wouldn't show it as it stands. Members can differ in their site and coverage, and their own records have the known errors."], "members": [{"member": "Hacac", "note": "1s of O in C5H8O2, bonded to C, and to Si of the surface; counted from free Hacac's O bonded to C; its sort is unchecked against measurements", "PBEsol": -0.65}, {"member": "Htfac", "note": "1s of O in C5H5F3O2, bonded to C, and to Si of the surface; counted from free Htfac's O bonded to C; its sort is unchecked against measurements", "HSE06": -1.0, "PBEsol": -1.04}, {"member": "Hhfac", "note": "1s of O in C5H2F6O2, bonded to C, and to Si of the surface; counted from free Hhfac's O bonded to C; its sort is unchecked against measurements", "HSE06": -1.57, "PBEsol": -1.56}]}, {"quantity": "C 1s binding energy from the clean face's vacuum level, in eV", "methods_and_checks": ["Plane-wave PAW DFT in VASP 6.6.1, as the difference of total energies with and without a core hole, corrected on a surface for the hole's periodic images. Each functional takes the same structure, which r²SCAN+rVV10 in our DFT code relaxed, mostly from a learned potential's proposal. Each element's binding energies are tied to one measured line, so the functionals' agreement on their size shows little, and it's their changes between members that test them. The runs have a frozen core, and on our test molecules r²SCAN's 2p shifts of Al, Si, P and S were on average 6 to 7% larger than all-electron PySCF's, by up to 0.6 eV, and some metals' were off by as large a share or more. A small shift whose initial- and final-state parts nearly cancel can be off by a larger one. A member with unlike atoms of an element gives the sort that its note names. Unless the quantity names an element, that atom can be of another element from one member to the next, as the one that binds comes first. Outside metals each face has its own zero, its vacuum level, so a change of binding energy between faces includes that of their potentials, and spectra wouldn't show it as it stands. Members can differ in their site and coverage, and their own records have the known errors."], "members": [{"member": "Hacac", "note": "1s of C in C5H8O2, bonded to O and 2 C, and to C of the surface; its sort is unchecked against measurements", "r²SCAN": 291.49, "HSE06": 291.59, "PBEsol": 291.51}, {"member": "Htfac", "note": "1s of C in C5H5F3O2, bonded to O and 2 C, and to C of the surface; its sort is unchecked against measurements", "r²SCAN": 292.06, "HSE06": 292.2, "PBEsol": 292.03}, {"member": "Hhfac", "note": "1s of C in C5H2F6O2, bonded to O and 2 C, and to C of the surface; its sort is unchecked against measurements", "r²SCAN": 292.4, "HSE06": 292.53, "PBEsol": 292.33}], "agreement": {"margin": 0.1, "all methods": {"on_each_member's_sign": {"agree": 3, "disagree": 0}, "on_each_pair's_order": {"agree": 3, "disagree": 0}}, "HSE06 against r²SCAN": {"on_each_member's_sign": {"agree": 3, "disagree": 0}, "on_each_pair's_order": {"agree": 3, "disagree": 0}, "mean_difference": 0.123, "mean_absolute_difference_as_percent_of_the_mean_size": 0.0, "mean_absolute_difference_in_changes_between_members_as_percent_of_their_mean_size": 4.4}, "PBEsol against r²SCAN": {"on_each_member's_sign": {"agree": 3, "disagree": 0}, "on_each_pair's_order": {"agree": 3, "disagree": 0}, "mean_difference": -0.0267, "mean_absolute_difference_as_percent_of_the_mean_size": 0.0, "mean_absolute_difference_in_changes_between_members_as_percent_of_their_mean_size": 9.9}}}, {"quantity": "shift from the substrate's own line, of a surface atom that the species has changed, in eV", "methods_and_checks": ["Plane-wave PAW DFT in VASP 6.6.1, as the difference of total energies with and without a core hole, corrected on a surface for the hole's periodic images. Each functional takes the same structure, which r²SCAN+rVV10 in our DFT code relaxed, mostly from a learned potential's proposal. Each element's binding energies are tied to one measured line, so the functionals' agreement on their size shows little, and it's their changes between members that test them. The runs have a frozen core, and on our test molecules r²SCAN's 2p shifts of Al, Si, P and S were on average 6 to 7% larger than all-electron PySCF's, by up to 0.6 eV, and some metals' were off by as large a share or more. A small shift whose initial- and final-state parts nearly cancel can be off by a larger one. A member with unlike atoms of an element gives the sort that its note names. Unless the quantity names an element, that atom can be of another element from one member to the next, as the one that binds comes first. Outside metals each face has its own zero, its vacuum level, so a change of binding energy between faces includes that of their potentials, and spectra wouldn't show it as it stands. Members can differ in their site and coverage, and their own records have the known errors."], "members": [{"member": "Hacac", "note": "2p3/2 of surface Si bonded to O and 2 C, and to O of the species; its sort is unchecked against measurements", "r²SCAN": -1.49, "HSE06": -1.49, "PBEsol": -1.34}, {"member": "Htfac", "note": "2p3/2 of surface Si bonded to O and 2 C, and to O of the species; its sort is unchecked against measurements", "r²SCAN": -1.37, "HSE06": -1.37, "PBEsol": -1.24}, {"member": "Hhfac", "note": "2p3/2 of surface Si bonded to O and 2 C, and to O of the species; its sort is unchecked against measurements", "r²SCAN": -1.24, "HSE06": -1.23, "PBEsol": -1.11}], "agreement": {"margin": 0.1, "all methods": {"on_each_member's_sign": {"agree": 3, "disagree": 0}, "on_each_pair's_order": {"agree": 2, "disagree": 0, "too_close_to_tell": 1}}, "HSE06 against r²SCAN": {"on_each_member's_sign": {"agree": 3, "disagree": 0}, "on_each_pair's_order": {"agree": 3, "disagree": 0}, "mean_difference": 0.00333, "mean_absolute_difference_as_percent_of_the_mean_size": 0.2, "mean_absolute_difference_in_changes_between_members_as_percent_of_their_mean_size": 4.0}, "PBEsol against r²SCAN": {"on_each_member's_sign": {"agree": 3, "disagree": 0}, "on_each_pair's_order": {"agree": 2, "disagree": 0, "too_close_to_tell": 1}, "mean_difference": 0.137, "mean_absolute_difference_as_percent_of_the_mean_size": 10.0, "mean_absolute_difference_in_changes_between_members_as_percent_of_their_mean_size": 8.0}}}, {"quantity": "F 1s binding energy from the clean face's vacuum level, in eV", "methods_and_checks": ["Plane-wave PAW DFT in VASP 6.6.1, as the difference of total energies with and without a core hole, corrected on a surface for the hole's periodic images. Each functional takes the same structure, which r²SCAN+rVV10 in our DFT code relaxed, mostly from a learned potential's proposal. Each element's binding energies are tied to one measured line, so the functionals' agreement on their size shows little, and it's their changes between members that test them. The runs have a frozen core, and on our test molecules r²SCAN's 2p shifts of Al, Si, P and S were on average 6 to 7% larger than all-electron PySCF's, by up to 0.6 eV, and some metals' were off by as large a share or more. A small shift whose initial- and final-state parts nearly cancel can be off by a larger one. A member with unlike atoms of an element gives the sort that its note names. Unless the quantity names an element, that atom can be of another element from one member to the next, as the one that binds comes first. Outside metals each face has its own zero, its vacuum level, so a change of binding energy between faces includes that of their potentials, and spectra wouldn't show it as it stands. Members can differ in their site and coverage, and their own records have the known errors."], "members": [{"member": "Htfac", "note": "1s of F in C5H5F3O2, bonded to C; its sort is unchecked against measurements", "r²SCAN": 692.63, "HSE06": 692.63, "PBEsol": 692.58}, {"member": "Hhfac", "note": "1s of F in C5H2F6O2, bonded to C; its sort is unchecked against measurements", "r²SCAN": 693.02, "HSE06": 693.04, "PBEsol": 692.96}], "agreement": {"margin": 0.1, "all methods": {"on_each_member's_sign": {"agree": 2, "disagree": 0}, "on_each_pair's_order": {"agree": 1, "disagree": 0}}, "HSE06 against r²SCAN": {"on_each_member's_sign": {"agree": 2, "disagree": 0}, "on_each_pair's_order": {"agree": 1, "disagree": 0}, "mean_difference": 0.01, "mean_absolute_difference_as_percent_of_the_mean_size": 0.0, "mean_absolute_difference_in_changes_between_members_as_percent_of_their_mean_size": 5.1}, "PBEsol against r²SCAN": {"on_each_member's_sign": {"agree": 2, "disagree": 0}, "on_each_pair's_order": {"agree": 1, "disagree": 0}, "mean_difference": -0.055, "mean_absolute_difference_as_percent_of_the_mean_size": 0.0, "mean_absolute_difference_in_changes_between_members_as_percent_of_their_mean_size": 2.6}}}]}